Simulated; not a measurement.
{"material": "ZrGa₂ on α-Ga₂O₃(0001)", "family": "contacts to zinc oxide and gallium oxide", "design": {"semiconductor": "alpha-Ga2O3", "face": "(0001)", "contact": "ZrGa2"}, "name": "ZrGa₂ on α-Ga₂O₃(0001)", "semiconductor": "alpha-Ga2O3", "semiconductor_face": "(0001)", "contact": "ZrGa2", "contact_structure": "relaxed from COD 1522709", "contact_space_group": "Cmmm", "spin": "none, so any magnetic order is left out", "terminating_element": null, "segregated_element": null, "method": "Periodic cells of alternating semiconductor and contact, each with two interfaces and its own orientation of the contact, which takes the strain. The learned potential PET-MAD chose each cell's endings and arrangement. Our DFT code then relaxed all but the semiconductor's middle in r²SCAN (PAW, 480 eV). A barrier joins r²SCAN's Fermi level to the bulk's HSE06 band edges through the electrostatic potential in that middle, with spin–orbit coupling in the valence edge. It and the interface energy are means of the cell's two interfaces. The interface energy is against the bulk semiconductor and the strained contact, whose strain energy is the learned potential's, at the chemical potentials given, which are in the middle of any range that is left free, and against the pure element for any added atoms. That with no reservoir has each cell at the potentials that favour it least, of those that the two crystals allow. A relaxation has settled once its forces are under 0.12 eV/Å and the next step promises under 0.03 eV, or once they are under 0.35 eV/Å and two steps have gained under 0.03 eV.", "check_against_measurements": {"summary": "This method failed its comparison with measurements on such contacts. Against published electron barriers of 28 contacts on ZnO and β-Ga₂O₃, it was 0.57 eV off (root mean square), and 0.28 eV too low on average. The difference between two contacts was 0.75 eV off, which is worse than the 0.25 eV of predicting none, as it makes barriers vary with the metal far more than measured ones do. Compounds and interface energies are unchecked. That comparison came before the search was made to favour stoichiometric faces, and a rerun of most of its cases was still worse than predicting none. The calculated gaps of ZnO and β-Ga₂O₃ are only 2.50 and 4.19 eV, against a measured 3.35 (as quoted in Allen's thesis, University of Canterbury, 2008) and 4.88 (as quoted by Mock et al., Physical Review B 96, 245205, 2017), so hole barriers are probably too low. So these values are this method's, and aren't known to be a real contact's.", "properties": {}}, "notes": ["every interface is clean and at 0 K; the search lets the outer 3 to 4 Å of each crystal mix, which for a reactive metal can take up most or all of the contact, as that may be only 11 Å thick", "the search is short and can miss the lowest arrangement, and the barriers have no image lowering or band bending", "the k-mesh is shifted to leave out the zone's centre, so states at a band's very edge aren't sampled; a negative barrier means that the Fermi level lies in the band, and its size is rough", "VASP supplied the band edges' small steps from the k-mesh to the true extrema, and the spin–orbit shift", "in choosing the cells, any more or less O than a stoichiometric face has was priced at whichever end of the semiconductor's range of chemical potentials favours it least"], "caution": "Some of these results are doubtful; see the notes after them.", "electron_barrier_eV": 0.25, "hole_barrier_eV": 4.37, "hse06_band_gap_eV": 4.62, "interface_energy_J_per_m2": -0.57, "interface_energy_with_no_reservoir_J_per_m2": 0.37, "values_are": "means over the cells", "cells_without_a_result": 0, "barrier_standard_error_eV": 0.27, "barrier_standard_error_is": "from the 0.27 eV by which such a contact's cells usually scatter", "chemical_potentials_against_the_elements_eV": {"Ga": -0.46, "O": -3.14, "Zr": -0.93}, "cells": [{"contact_face": "(010)", "contact_strains_percent": [4.6, -6.2], "area_angstrom2": 64.5, "formula": "Ga93O101Zr21", "electron_barrier_eV": 0.25, "hole_barrier_eV": 4.37, "interface_energy_J_per_m2": -0.57, "rough_electron_barriers_at_the_semiconductors_upper_and_lower_faces_from_the_field_in_its_middle_eV": [0.12, 0.39], "k_mesh": [4, 4, 1], "largest_force_eV_per_angstrom": 0.055, "relaxation_settled": true, "thickest_mixed_layer_angstrom": 2.4, "contact_atoms": 53, "contact_atoms_over_3.6_angstrom_from_the_semiconductors": 26, "structure_from_the_learned_potential": {"lattice_angstrom": [[0.0, 8.633, 0.0], [-7.476, -4.317, 0.0], [-0.125, -4.168, 39.885]], "species": ["Zr", "Ga", "Ga", "Ga", "Ga", "Zr", "Zr", "Zr", "Ga", "Ga", "Ga", "Ga", "Ga", "O", "Zr", "Zr", "Zr", "Zr", "O", "O", "O", "O", "O", "O", "O", "O", "O", "Ga", "Ga", "Ga", "Ga", "Ga", "Ga", "O", "O", "O", "O", "O", "O", "O", "O", "O", "Ga", "Ga", "Ga", "Ga", "Ga", "Ga", "O", "O", "O", "O", "O", "O", "O", "O", "O", "Ga", "Ga", "Ga", "Ga", "Ga", "Ga", "O", "O", "O", "O", "O", "O", "O", "O", "O", "Ga", "Ga", "Ga", "Ga", "Ga", "Ga", "O", "O", "O", "O", "O", "O", "O", "O", "O", "Ga", "Ga", "Ga", "Ga", "Ga", "Ga", "O", "O", "O", "O", "O", "O", "O", "O", "O", "Ga", "Ga", "Ga", "Ga", "Ga", "Ga", "O", "O", "O", "O", "O", "O", "O", "O", "O", "Ga", "Ga", "Ga", "Ga", "Ga", "Ga", "O", "O", "O", "O", "O", "O", "O", "O", "O", "Ga", "Ga", "Ga", "Ga", "Ga", "Ga", "O", "O", "O", "O", "O", "O", "O", "O", "O", "Ga", "Ga", "Ga", "Ga", "Ga", "Ga", "O", "O", "O", "O", "O", "O", "O", "O", "O", "Ga", "Ga", "Ga", "Ga", "Ga", "Ga", "O", "O", "O", "O", "O", "O", "O", "O", "O", "Zr", "Zr", "Zr", "Zr", "Zr", "O", "Ga", "Ga", "Ga", "Ga", "Ga", "Ga", "Ga", "Ga", "Zr", "Zr", "Zr", "Zr", "Ga", "Ga", "Ga", "Ga", "Ga", "Ga", "Ga", "Ga", "Zr", "Zr", "Zr", "Zr", "Ga", "Ga", "Ga", "Ga", "Ga", "Ga", "Ga", "Ga"], "cartesian_positions_angstrom": [[-2.738, 6.804, -16.677], [-3.546, 4.072, -16.291], [0.1, 6.404, -16.519], [-1.679, 0.842, -16.329], [-5.462, -1.15, -15.303], [-4.588, 1.424, -16.491], [-0.648, 3.538, -16.512], [-6.263, 4.812, -15.974], [-4.025, 5.716, -14.165], [-3.073, -0.231, -14.391], [-1.607, 5.312, -14.601], [-2.703, 2.379, -14.316], [-6.535, 0.958, -14.334], [-6.815, 4.327, -13.869], [-5.338, 3.229, -12.955], [-0.601, 0.956, -12.496], [-2.343, 4.33, -12.071], [-5.022, -0.127, -12.089], [-6.588, -2.685, -11.361], [-4.222, 4.195, -11.313], [-1.49, 2.658, -11.324], [-4.202, 1.535, -11.364], [-1.741, -0.01, -11.263], [-4.029, -1.551, -11.206], [-6.448, 2.889, -11.303], [-6.801, -0.037, -11.232], [-1.634, 5.919, -11.22], [-5.014, 5.725, -10.303], [-7.434, 1.54, -10.349], [-2.563, 1.41, -10.249], [-2.477, 7.181, -9.946], [-7.462, -1.41, -9.87], [-5.019, 2.877, -9.842], [-3.46, 5.745, -9.02], [-0.762, 7.094, -9.015], [-5.753, 4.436, -9.019], [-3.281, 2.776, -9.054], [-3.263, 0.088, -9.013], [-0.779, 4.438, -9.018], [-5.759, -1.561, -8.995], [-0.973, 1.472, -8.989], [-5.943, 1.441, -9.008], [-0.015, 0.015, -8.149], [-2.49, 4.329, -8.141], [-4.986, -0.01, -8.127], [-4.978, 5.759, -7.516], [-0.012, 5.758, -7.536], [-2.477, 1.438, -7.485], [-6.715, 3.01, -6.766], [-4.006, 4.306, -6.762], [-6.724, -3.004, -6.756], [-4.225, -1.306, -6.748], [-1.743, 5.632, -6.751], [-1.511, -0.01, -6.75], [-4.227, 1.318, -6.765], [-1.736, 3.018, -6.755], [-6.498, 0.003, -6.756], [0.004, 2.881, -5.898], [-2.492, -1.442, -5.891], [-4.99, 2.879, -5.898], [-4.986, 0.0, -5.288], [-7.474, -4.318, -5.298], [-2.493, 4.315, -5.292], [-3.245, -0.124, -4.508], [-0.763, 1.569, -4.512], [-3.471, 2.871, -4.509], [-5.736, 4.191, -4.508], [-3.255, 5.885, -4.508], [-5.962, -1.443, -4.507], [-0.751, 4.191, -4.508], [-5.746, 1.571, -4.511], [-0.977, 7.189, -4.507], [-2.492, 1.439, -3.657], [-4.984, -2.878, -3.657], [0.0, 5.755, -3.657], [0.0, 2.878, -3.064], [-2.492, -1.439, -3.064], [-4.984, 2.878, -3.064], [-6.72, 0.128, -2.24], [-1.736, 2.75, -2.24], [-6.498, -2.878, -2.24], [-1.736, 0.128, -2.24], [-4.228, -1.567, -2.24], [-1.513, 5.755, -2.24], [-4.228, 4.445, -2.24], [-6.72, 2.75, -2.24], [-4.005, 1.439, -2.24], [-4.984, 0.0, -1.417], [-7.476, -4.316, -1.417], [-2.492, 4.316, -1.417], [-2.492, 1.439, -0.823], [-4.984, 5.755, -0.823], [-7.476, 1.439, -0.823], [-0.757, 1.311, 0.0], [-5.741, -1.311, 0.0], [-0.979, 4.316, 0.0], [-3.249, 5.627, 0.0], [-0.757, 7.322, 0.0], [-3.471, 0.0, 0.0], [-5.741, 1.311, 0.0], [-3.249, 3.006, 0.0], [-5.963, 4.316, 0.0], [0.0, 2.878, 0.823], [-2.492, -1.439, 0.823], [-4.984, 2.878, 0.823], [-4.984, 0.0, 1.417], [-7.476, -4.316, 1.417], [-2.492, 4.316, 1.417], [-4.228, 1.567, 2.24], [-6.72, -0.128, 2.24], [-4.005, -1.439, 2.24], [-6.72, -2.75, 2.24], [-1.736, -0.128, 2.24], [-6.498, 2.878, 2.24], [-1.736, 5.884, 2.24], [-4.228, 4.188, 2.24], [-1.513, 2.878, 2.24], [-2.492, 1.439, 3.064], [-4.984, -2.878, 3.064], [0.0, 5.755, 3.064], [0.0, 2.878, 3.657], [-2.492, -1.439, 3.657], [-4.984, 2.878, 3.657], [-5.741, -1.568, 4.512], [-3.246, 0.127, 4.528], [-5.959, 1.447, 4.51], [-0.766, 7.067, 4.514], [-5.731, 4.441, 4.512], [-0.983, 1.445, 4.519], [-3.256, 2.745, 4.528], [-0.754, 4.437, 4.517], [-3.467, 5.76, 4.522], [-4.991, 0.003, 5.289], [-7.473, -4.314, 5.278], [-2.491, 4.314, 5.299], [-2.499, 1.441, 5.907], [-4.977, -2.878, 5.89], [-0.002, 5.755, 5.885], [-6.72, -2.994, 6.728], [-6.487, 0.021, 6.748], [-4.208, -1.316, 6.768], [-6.738, 2.99, 6.753], [-1.724, 5.608, 6.766], [-4.011, 4.307, 6.774], [-1.529, 0.004, 6.792], [-1.737, 2.994, 6.801], [-4.223, 1.325, 6.808], [-7.438, -1.424, 7.529], [-2.484, 7.158, 7.549], [-5.022, 2.899, 7.58], [-0.009, 0.017, 8.095], [-4.943, -0.001, 8.124], [-2.522, 4.29, 8.136], [-5.811, 4.194, 8.947], [-5.92, -1.383, 8.976], [-3.247, 5.83, 9.024], [-0.778, 4.222, 9.016], [-0.965, 7.2, 9.016], [-0.702, 1.604, 9.016], [-5.758, 1.507, 9.064], [-3.223, -0.125, 9.093], [-3.501, 2.828, 9.094], [-5.019, 5.733, 9.707], [-2.398, 1.438, 9.791], [-0.022, 5.764, 9.832], [-2.338, -1.337, 10.407], [-0.177, 3.0, 10.388], [-4.93, 2.524, 10.477], [-4.738, 4.246, 11.252], [-1.888, 2.831, 11.264], [-1.478, 0.196, 11.294], [-6.346, -2.361, 11.256], [-1.485, 5.751, 11.289], [-6.718, 2.651, 11.298], [-3.803, -1.903, 11.427], [-6.835, 0.127, 11.411], [-4.129, 1.071, 11.486], [-6.761, 4.52, 12.185], [-3.022, 4.705, 12.232], [-5.185, -0.698, 12.312], [-2.437, 1.338, 12.853], [-0.071, 5.856, 12.938], [-3.426, 3.028, 13.37], [-7.378, -2.299, 14.431], [-4.886, 5.692, 14.522], [-0.875, 8.077, 14.569], [-5.567, 3.149, 14.596], [-6.067, 0.442, 14.817], [-2.217, 5.838, 14.794], [-3.637, -0.249, 14.915], [-1.941, 3.394, 14.834], [-5.723, -1.282, 16.857], [-1.788, 1.125, 16.696], [-0.025, 6.362, 16.752], [-3.801, 4.268, 16.802], [-0.959, 3.713, 17.379], [-4.653, 1.519, 17.048], [-2.84, 7.002, 17.179], [-6.602, 4.704, 17.153], [-0.039, 2.004, 19.079], [-3.767, -0.036, 19.032], [-1.94, 5.326, 19.04], [-5.635, 3.149, 18.971], [-6.548, 0.464, 19.395], [-2.877, 2.604, 19.396], [-0.986, 7.945, 19.404], [-4.686, 5.927, 19.415], [0.087, 6.309, 21.495], [-3.825, 4.28, 21.362], [-1.852, 0.962, 21.362], [-5.664, -1.026, 21.517], [-0.963, 3.75, 21.336], [-4.751, 1.576, 21.416], [-2.793, 6.914, 21.439], [-6.528, 4.768, 21.346]]}, "structure_relaxed_in_r2scan": {"lattice_angstrom": [[0.0, 8.633, 0.0], [-7.476, -4.317, 0.0], [-0.242, -4.339, 39.741]], "species": ["Zr", "Ga", "Ga", "Ga", "Ga", "Zr", "Zr", "Zr", "Ga", "Ga", "Ga", "Ga", "Ga", "O", "Zr", "Zr", "Zr", "Zr", "O", "O", "O", "O", "O", "O", "O", "O", "O", "Ga", "Ga", "Ga", "Ga", "Ga", "Ga", "O", "O", "O", "O", "O", "O", "O", "O", "O", "Ga", "Ga", "Ga", "Ga", "Ga", "Ga", "O", "O", "O", "O", "O", "O", "O", "O", "O", "Ga", "Ga", "Ga", "Ga", "Ga", "Ga", "O", "O", "O", "O", "O", "O", "O", "O", "O", "Ga", "Ga", "Ga", "Ga", "Ga", "Ga", "O", "O", "O", "O", "O", "O", "O", "O", "O", "Ga", "Ga", "Ga", "Ga", "Ga", "Ga", "O", "O", "O", "O", "O", "O", "O", "O", "O", "Ga", "Ga", "Ga", "Ga", "Ga", "Ga", "O", "O", "O", "O", "O", "O", "O", "O", "O", "Ga", "Ga", "Ga", "Ga", "Ga", "Ga", "O", "O", "O", "O", "O", "O", "O", "O", "O", "Ga", "Ga", "Ga", "Ga", "Ga", "Ga", "O", "O", "O", "O", "O", "O", "O", "O", "O", "Ga", "Ga", "Ga", "Ga", "Ga", "Ga", "O", "O", "O", "O", "O", "O", "O", "O", "O", "Ga", "Ga", "Ga", "Ga", "Ga", "Ga", "O", "O", "O", "O", "O", "O", "O", "O", "O", "Zr", "Zr", "Zr", "Zr", "Zr", "O", "Ga", "Ga", "Ga", "Ga", "Ga", "Ga", "Ga", "Ga", "Zr", "Zr", "Zr", "Zr", "Ga", "Ga", "Ga", "Ga", "Ga", "Ga", "Ga", "Ga", "Zr", "Zr", "Zr", "Zr", "Ga", "Ga", "Ga", "Ga", "Ga", "Ga", "Ga", "Ga"], "cartesian_positions_angstrom": [[-2.615, 6.931, -16.58], [-3.564, 4.216, -16.189], [0.15, 6.429, -16.367], [-1.674, 0.926, -16.174], [-5.452, -1.132, -15.849], [-4.513, 1.592, -16.495], [-0.746, 3.589, -16.413], [-6.341, 4.795, -16.144], [-4.042, 5.93, -14.148], [-3.41, -0.114, -14.374], [-1.532, 5.447, -14.477], [-2.739, 2.451, -14.245], [-6.363, 0.811, -14.343], [-6.812, 4.4, -13.848], [-5.331, 3.28, -13.044], [-0.596, 0.955, -12.483], [-2.318, 4.309, -12.094], [-5.03, -0.102, -11.999], [-6.615, -2.663, -11.291], [-4.231, 4.198, -11.321], [-1.486, 2.658, -11.261], [-4.195, 1.531, -11.243], [-1.745, -0.02, -11.23], [-4.047, -1.533, -11.104], [-6.441, 2.884, -11.299], [-6.84, -0.028, -11.17], [-1.675, 5.892, -11.127], [-5.013, 5.695, -10.31], [-7.44, 1.579, -10.368], [-2.543, 1.408, -10.228], [-2.486, 7.183, -9.931], [-7.461, -1.4, -9.862], [-5.013, 2.867, -9.898], [-3.471, 5.744, -8.954], [-0.765, 7.093, -8.973], [-5.742, 4.425, -8.993], [-3.287, 2.764, -8.997], [-3.244, 0.094, -8.943], [-0.772, 4.425, -8.935], [-5.769, -1.566, -8.936], [-0.969, 1.472, -8.938], [-5.95, 1.453, -8.964], [-0.0, 0.011, -8.153], [-2.496, 4.315, -8.137], [-4.993, -0.004, -8.126], [-4.97, 5.763, -7.532], [-0.014, 5.748, -7.557], [-2.481, 1.432, -7.492], [-6.725, 3.004, -6.731], [-4.008, 4.312, -6.718], [-6.711, -3.014, -6.721], [-4.228, -1.306, -6.708], [-1.737, 5.626, -6.71], [-1.508, -0.004, -6.708], [-4.224, 1.311, -6.72], [-1.746, 3.004, -6.706], [-6.496, 0.009, -6.712], [0.004, 2.877, -5.904], [-2.49, -1.444, -5.896], [-4.994, 2.877, -5.904], [-4.985, -0.0, -5.295], [-7.474, -4.319, -5.307], [-2.493, 4.315, -5.298], [-3.249, -0.128, -4.478], [-0.756, 1.567, -4.484], [-3.473, 2.875, -4.478], [-5.741, 4.187, -4.48], [-3.25, 5.883, -4.479], [-5.964, -1.441, -4.479], [-0.755, 4.186, -4.478], [-5.742, 1.57, -4.482], [-0.978, 7.194, -4.478], [-2.492, 1.439, -3.657], [-4.984, -2.878, -3.657], [0.0, 5.755, -3.657], [0.0, 2.878, -3.064], [-2.492, -1.439, -3.064], [-4.984, 2.878, -3.064], [-6.72, 0.128, -2.24], [-1.736, 2.75, -2.24], [-6.498, -2.878, -2.24], [-1.736, 0.128, -2.24], [-4.228, -1.567, -2.24], [-1.513, 5.755, -2.24], [-4.228, 4.445, -2.24], [-6.72, 2.75, -2.24], [-4.005, 1.439, -2.24], [-4.984, 0.0, -1.417], [-7.476, -4.316, -1.417], [-2.492, 4.316, -1.417], [-2.492, 1.439, -0.823], [-4.984, 5.755, -0.823], [-7.476, 1.439, -0.823], [-0.757, 1.311, 0.0], [-5.741, -1.311, 0.0], [-0.979, 4.316, 0.0], [-3.249, 5.627, 0.0], [-0.757, 7.322, 0.0], [-3.471, 0.0, 0.0], [-5.741, 1.311, 0.0], [-3.249, 3.006, 0.0], [-5.963, 4.316, 0.0], [0.0, 2.878, 0.823], [-2.492, -1.439, 0.823], [-4.984, 2.878, 0.823], [-4.984, 0.0, 1.417], [-7.476, -4.316, 1.417], [-2.492, 4.316, 1.417], [-4.228, 1.567, 2.24], [-6.72, -0.128, 2.24], [-4.005, -1.439, 2.24], [-6.72, -2.75, 2.24], [-1.736, -0.128, 2.24], [-6.498, 2.878, 2.24], [-1.736, 5.884, 2.24], [-4.228, 4.188, 2.24], [-1.513, 2.878, 2.24], [-2.492, 1.439, 3.064], [-4.984, -2.878, 3.064], [0.0, 5.755, 3.064], [0.0, 2.878, 3.657], [-2.492, -1.439, 3.657], [-4.984, 2.878, 3.657], [-5.735, -1.564, 4.473], [-3.248, 0.133, 4.488], [-5.959, 1.44, 4.476], [-0.756, 7.071, 4.475], [-5.738, 4.446, 4.472], [-0.985, 1.441, 4.482], [-3.247, 2.746, 4.489], [-0.757, 4.442, 4.477], [-3.468, 5.754, 4.482], [-4.986, 0.002, 5.298], [-7.472, -4.311, 5.289], [-2.488, 4.315, 5.306], [-2.496, 1.443, 5.911], [-4.974, -2.878, 5.894], [0.004, 5.76, 5.888], [-6.724, -2.984, 6.673], [-6.485, 0.017, 6.702], [-4.201, -1.304, 6.71], [-6.726, 3.002, 6.709], [-1.723, 5.614, 6.71], [-4.002, 4.299, 6.713], [-1.52, -0.005, 6.736], [-1.729, 3.005, 6.75], [-4.23, 1.327, 6.758], [-7.428, -1.422, 7.537], [-2.483, 7.152, 7.543], [-5.017, 2.914, 7.587], [-0.012, 0.026, 8.099], [-4.933, 0.015, 8.122], [-2.512, 4.28, 8.135], [-5.794, 4.238, 8.881], [-5.904, -1.385, 8.917], [-3.251, 5.837, 8.929], [-0.758, 4.226, 8.961], [-0.955, 7.193, 8.963], [-0.722, 1.61, 8.945], [-5.758, 1.538, 9.011], [-3.202, -0.118, 9.015], [-3.504, 2.824, 9.018], [-4.998, 5.755, 9.73], [-2.403, 1.443, 9.822], [-0.017, 5.767, 9.852], [-2.334, -1.326, 10.373], [-0.187, 3.006, 10.375], [-4.927, 2.523, 10.467], [-4.706, 4.253, 11.182], [-1.878, 2.802, 11.174], [-1.504, 0.191, 11.227], [-6.381, -2.38, 11.206], [-1.517, 5.769, 11.22], [-6.706, 2.686, 11.259], [-3.877, -1.881, 11.275], [-6.82, 0.159, 11.323], [-4.099, 1.073, 11.401], [-6.686, 4.522, 12.22], [-3.038, 4.739, 12.255], [-5.178, -0.641, 12.267], [-2.363, 1.276, 12.851], [-0.141, 5.913, 12.944], [-3.344, 2.995, 13.274], [-7.419, -2.273, 14.448], [-4.885, 5.688, 14.425], [-0.884, 8.081, 14.568], [-5.662, 3.114, 14.758], [-6.368, 0.279, 14.804], [-2.224, 5.788, 14.794], [-3.796, -0.206, 14.845], [-2.105, 3.298, 14.838], [-5.719, -1.304, 16.832], [-1.902, 1.067, 16.66], [-0.104, 6.326, 16.749], [-3.821, 4.274, 16.784], [-0.982, 3.688, 17.296], [-4.735, 1.498, 17.038], [-2.862, 6.967, 17.13], [-6.673, 4.693, 17.073], [-0.092, 2.005, 18.999], [-3.818, -0.09, 18.979], [-1.968, 5.273, 18.999], [-5.69, 3.132, 18.935], [-6.582, 0.445, 19.355], [-2.913, 2.567, 19.323], [-1.026, 7.937, 19.33], [-4.756, 5.847, 19.326], [-0.03, 6.315, 21.373], [-3.844, 4.226, 21.278], [-1.922, 0.923, 21.271], [-5.711, -1.122, 21.349], [-0.987, 3.682, 21.258], [-4.786, 1.535, 21.328], [-2.865, 6.872, 21.297], [-6.622, 4.704, 21.28]]}}], "notes_on_the_results": {"notes": ["in cell 1 one or more of the contact's atoms have at least four O neighbours, as in their oxide, which the mixed layer's thickness can miss; the barrier is that of this reacted interface", "at electron barriers under 0.27 eV the Fermi level is inside r²SCAN's own conduction band, whose electrons may hold the barrier up", "in its cell the two crystals have mixed, so the interface isn't abrupt: the barrier there is that of the mixed layer found, and not of the contact's own crystal and face, and the interface energy includes the heat of that reaction, as far as this thin cell and short search let it go", "the search could add or remove atoms at the chemical potentials given, as if from a reservoir, and the interface energy includes what that gained; had the two crystals been their only source, with pure elements left over, the same cells would give 0.37 J/m², or less if those elements reacted in turn"]}, "run_times": ["structure search with the learned potential PET-MAD (215 atoms): 1,386 s on 16 vCPUs (AMD EPYC).", "r²SCAN relaxation in our DFT code (215 atoms): 359 s on 16 vCPUs (AMD EPYC).", "r²SCAN single point in our DFT code (215 atoms): 332 s on 60 vCPUs (AMD EPYC)."]}